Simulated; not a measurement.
{"formula": "PtZn2Al6", "space_group": "Immm", "property": "electric field gradients and quadrupole couplings", "method": {"name": "r²SCAN", "program": "dft", "known_error": "These runs use's own PAW data, which differ from the ground state's."}, "notes": ["The gradients are for atoms at rest. Vzz is the tensor's principal value of largest size. A coupling is the size of eQVzz/h, for the isotope's tabulated quadrupole moment Q (Stone, IAEA, INDC(NDS)-0833, 2021). A site's number counts its element's sites in the structure's order.", "Spin–orbit coupling is left out, which can move the gradients at and beside Pt. In our tests it moved some heavy elements' by next to nothing, and Bi's in Bi₂Se₃ by over half.", "We haven't compared a gradient at Pt with measurement, so the known error doesn't cover it."], "caution": "Some of these results are doubtful; see the notes after them.", "structure": {"cell": {"a": 4.166, "b": 5.91, "c": 12.523}, "sites": [["Pt", "2a", 0, 0, 0], ["Zn", "4i", 0, 0, 0.3324], ["Al", "4h", 0, 0.2524, 0.5], ["Al", "8l", 0, 0.2485, 0.1646]], "relaxed_in": "r²SCAN", "starting_structure": "a guess, made by putting other elements into another crystal's structure, and relaxing or resizing it with learned potentials"}, "values": {"sites": {"Pt": {"Vzz_1e21_V_per_m2": 1.44, "asymmetry": 0.09, "Vzz_axis": "along a"}, "Zn": {"Vzz_1e21_V_per_m2": null}, "Al1": {"Vzz_1e21_V_per_m2": 1.5, "asymmetry": 0.91, "isotope": "27Al", "quadrupole_coupling_size_MHz": 5.31, "highest_NQR_line_MHz": 1.43}, "Al2": {"Vzz_1e21_V_per_m2": -1.49, "asymmetry": 0.01, "isotope": "27Al", "quadrupole_coupling_size_MHz": 5.29, "highest_NQR_line_MHz": 1.59}}}, "ground_state": {"method": "r²SCAN", "program": "dft", "energy_above_hull_meV_per_atom": 0, "magnetic_order": "none"}, "notes_on_the_results": {"notes": ["In 10²¹ V/m², Vzz comes out as +0.21 (asymmetry 0.66) at Zn. That isn't given as a value, since it changes much with the k-points.", "At Pt, a coarser mesh of k-points changes the gradient by 6%.", "By Löwdin's projections in the DFT code, Pt's d orbitals hold 9.03 electrons, and dxy + dx²−y² − (dxz + dyz)/2 − dz² is −0.01, with z along the axis of Vzz. These counts move charge from anions to cations, so they compare only between sites with like neighbours, and to about 0.03 electron. A positive imbalance makes Vzz more positive, but uneven p orbitals, which aren't counted, often outweigh it.", "The gradient at Pt is what is left of large parts that cancel.", "At Al1 and Al2, a coarser mesh of k-points may change the gradient by up to a quarter, or by 0.04 × 10²¹ V/m² where it is small.", "Where the asymmetry is near 1, Vzz's sign and axis say little."]}, "run_times": {"this_property": ["r²SCAN single point with electric field gradients (9 atoms, 2,560 k-points): 1.7 min on 4 vCPUs (Intel Xeon).", "r²SCAN single point with electric field gradients on a coarser k-mesh as a check (9 atoms, 1,125 k-points): 63 s on 4 vCPUs (Intel Xeon).", "r²SCAN single point (9 atoms, 560 k-points): 27 s on 4 vCPUs (AMD EPYC).", "Together these used 13 vCPU-minutes."]}}